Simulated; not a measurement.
{"formula": "Zr6RuCl15", "space_group": "Im-3m", "property": "band gap", "method": {"name": "HSE06, without phonons or spin–orbit coupling", "program": "The DFT code, with its own PAW data", "known_error": "We have no test on such magnets, and in our tests on 44 magnetic insulators of 3d metals HSE06 missed the measured gap by 0.7 eV on average."}, "notes": ["In our tests on eight semiconductors of Ru or Ir, HSE06's gaps were 0.3 eV wider than measured on average, and r²SCAN's were the nearer in six.", "The remaining notes are on the crystal's structure and ground state.", "Without a U, r²SCAN+rVV10 can turn an insulating oxide or halide with moments into a metal.", "r²SCAN+rVV10 can give a metal moments that are too large, or that the real one lacks, and can choose the wrong order."], "caution": "The crystal's structure or ground state is in some doubt; see the notes after the results.", "structure": {"cell": {"a": 10.279}, "sites": [["Zr", "12e", 0.2461, 0, 0], ["Ru", "2a", 0, 0, 0], ["Cl", "6b", 0, 0.5, 0.5], ["Cl", "24h", 0, 0.2491, 0.2491]], "relaxed_in": "r²SCAN+rVV10", "starting_structure": "a guess, made by putting other elements into another crystal's structure, and relaxing or resizing it with learned potentials"}, "values": {"band_gap_eV": 0.15, "gap_type": null, "least_direct_gap_eV": null}, "ground_state": {"method": "r²SCAN+rVV10", "program": "dft", "energy_above_hull_meV_per_atom": 0, "band_gap_eV": 0.0, "magnetic_order": "ferromagnetic", "kind_of_order_is_decided_in_this_method": false}, "notes_on_the_results": {"notes": ["By itself the majority spin has a gap of 1.66 eV, and the minority spin one of 0.15.", "The band edges were sought over the whole zone, but the least direct gap wasn't.", "HSE06's state is the lowest that the DFT code found in a search among other orbitals, spin states and valences, in the ground state's cell and magnetic order.", "It lies 4.6 meV per atom below the state that HSE06 reaches without a search, which has no gap.", "Its electrons have less symmetry than the structure, which wasn't relaxed in that state.", "A distortion would probably widen the gap.", "The search can miss a lower state, and doesn't try orders of the charges or orbitals that need a larger cell.", "The gap is from a k-mesh of 27 points, and is 1% narrower on one of 64.", "The remaining notes are on the crystal's structure and ground state.", "The magnetic order is undecided, since the lowest states are too close to rank with confidence.", "The ground state's Fermi level lies about 0.2 eV below a gap of about 1.1 eV, with 1 hole between them for every 22 atoms."]}, "run_times": {"this_property": ["HSE06 single point (22 atoms, 3×3×3 k-mesh, spin-polarised): 98 s on 16 vCPUs (Intel Xeon).", "HSE06 search for a lower state of the electrons (22 atoms, 3×3×3 k-mesh, spin-polarised): 32 min on 16 vCPUs (Intel Xeon).", "HSE06 single point with a search for the band edges (22 atoms, 3×3×3 k-mesh, spin-polarised): 2.5 min on 16 vCPUs (Intel Xeon).", "HSE06 single point with a search for the band edges, on a denser k-mesh (22 atoms, 4×4×4 k-mesh, spin-polarised): 4.4 min on 16 vCPUs (Intel Xeon).", "Together these used 11 vCPU-hours."]}}